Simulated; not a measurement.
{"material": "amorphous Sn₅₃Al₄₀In₇ oxide", "family": "amorphous oxide semiconductors", "design": {"base": "Sn", "second": "In", "second_percent": 7, "third": "Al", "third_percent": 40, "fourth": null, "fourth_percent": 0}, "nominal_atomic_percent": {"Al": 14.47, "In": 2.53, "O": 63.83, "Sn": 19.17}, "method": "One cell of this glass, which learned potentials quenched from the melt and DFT then relaxed. One cell's values scatter about the glass's. Springs kept the hot anions from pairing. So fast a quench leaves more disorder than a real glass has, and the composition may really crystallise or unmix. VASP then calculated the cells in r²SCAN+rVV10 at one k-point, without spin. A cell counts as relaxed if no force is over 0.15 eV/Å. A learned potential proposes how the ions follow a strain or a field, and directions in which it slides are pinned. That can leave one cell's modulus a fifth too high. The moduli are Voigt's averages, an upper bound. Neighbours are counted within 1.32 times the cation's usual distance to its three nearest anions, and their means are over the cations. The mean bond length averages each kind of bond's median. The formation energy is from the elements' crystals and molecules, whose runs had their own cutoff and k-meshes, with no correction. The electrons' responses are plain r²SCAN's. The spectrum is of independent electrons on a finer mesh, with the empty bands raised by HSE06's shift. Tauc's line is fitted where α is 30,000 to 200,000 per cm, and no gap is given where it ends well below the cells' lowest transitions. The index is at 633 nm, from ε∞ in a finite field, with that spectrum's dispersion.", "check_against_measurements": {"summary": "Against measurements on dense films and bulk glasses of oxides and oxynitrides, this method's mean error, and its root-mean-square error in a change, were: density 1% low and 5% (45 cases); Young's modulus 18% low and 21% (29 cases); index 1% high and 3% (34 cases); dielectric constant κ 3% low and 37% (76 cases); Tauc gap 13% low and 23% (31 cases, and 1 with no value). Over amorphous materials of all sorts, they were 1% high and 2% for 50 bond lengths, and 1% high and 13% for 53 coordination numbers. No formation energy or thermal conductivity was compared.", "properties": {"density": {"bar": "met", "least_change_taken_as_resolved": "12%"}, "Young's modulus": {"bar": "missed, with an error in a change of 21% (23% among films), against a bar of 11% and 64% for predicting no change", "least_change_taken_as_resolved": "26%"}, "refractive index": {"bar": "missed, with an error in a change of 4.1% among films, against a bar of 3.5% and 19% for predicting no change", "least_change_taken_as_resolved": "7%"}, "dielectric constant κ": {"bar": "missed, with an error in a change of 37% (45% among films), against a bar of 15% and 90% for predicting no change", "least_change_taken_as_resolved": "57%"}, "mean bond length": {"bar": "missed, with an error in a change of 2.7% among films, against a bar of 2% and 22% for predicting no change", "least_change_taken_as_resolved": "4%"}, "mean coordination number": {"bar": "missed, with an error in a change of 13% (15% among films), against a bar of 10% and 69% for predicting no change", "least_change_taken_as_resolved": "17%"}}}, "atoms_in_the_cell": {"Al": 15, "In": 3, "O": 65, "Sn": 19}, "density_g_per_cm3": 5.608, "youngs_modulus_gpa": 140.983, "mean_coordination": 5.378, "mean_bond_length_angstrom": 1.98, "formation_energy_ev_per_atom": -2.275, "static_dielectric_constant": 14.634, "refractive_index": 1.946, "bulk_modulus_gpa": 109.472, "shear_modulus_gpa": 54.842, "electronic_dielectric_constant": 3.653, "hse06_gap_between_levels_at_gamma_ev": 2.904, "failures": [], "structure_from_the_learned_potential": {"cubic_cell_side_angstrom": 10.631, "positions_angstrom": {"Al": [[4.948, 10.526, 7.769], [3.493, 6.631, 10.488], [2.161, 2.191, 8.762], [7.017, 3.442, 10.34], [9.893, 9.316, 7.265], [6.351, 2.922, 4.301], [10.344, 8.92, 0.961], [5.506, 5.528, 8.853], [1.245, 8.124, 9.232], [0.81, 6.299, 1.343], [2.977, 0.5, 3.922], [9.673, 4.4, 7.323], [1.737, 10.387, 6.962], [5.67, 0.277, 5.111], [6.678, 8.077, 6.551]], "In": [[3.133, 7.736, 6.627], [6.819, 6.209, 1.296], [10.319, 3.781, 10.29]], "O": [[0.081, 7.649, 10.44], [10.336, 1.813, 4.42], [5.222, 3.556, 9.528], [3.669, 0.469, 1.077], [7.063, 10.331, 3.83], [8.419, 6.635, 2.759], [3.628, 7.981, 1.544], [0.6, 9.365, 5.977], [7.153, 4.978, 9.386], [1.673, 10.248, 3.078], [9.777, 4.483, 4.12], [2.619, 1.953, 2.87], [10.448, 6.958, 4.878], [1.083, 3.659, 8.867], [4.645, 3.515, 4.676], [4.655, 1.124, 6.365], [0.39, 7.86, 2.254], [6.093, 9.845, 1.134], [0.628, 10.299, 0.478], [1.724, 5.429, 2.768], [1.935, 3.668, 4.602], [8.58, 8.187, 7.546], [1.458, 7.008, 7.838], [9.471, 9.657, 3.915], [2.01, 5.827, 0.155], [2.929, 5.691, 6.032], [3.754, 5.943, 8.719], [7.532, 4.211, 1.303], [8.491, 5.493, 6.665], [4.314, 9.912, 4.166], [8.543, 2.69, 9.736], [6.26, 1.894, 0.489], [6.082, 9.732, 6.515], [7.638, 7.731, 5.082], [8.63, 9.37, 1.371], [6.324, 6.965, 7.907], [7.032, 1.712, 5.479], [2.147, 2.231, 10.584], [8.682, 10.414, 9.274], [2.199, 0.819, 5.47], [3.024, 3.273, 7.53], [0.6, 4.499, 6.479], [5.327, 1.535, 3.562], [7.77, 7.453, 10.353], [5.494, 9.571, 9.292], [2.946, 8.275, 9.792], [6.399, 1.385, 8.235], [9.418, 2.71, 7.052], [0.674, 9.518, 8.336], [2.437, 7.811, 4.519], [3.33, 9.643, 7.335], [6.879, 4.681, 4.48], [7.859, 2.212, 3.103], [3.852, 1.259, 8.901], [4.344, 3.738, 1.486], [5.223, 6.307, 10.603], [9.807, 5.307, 8.834], [8.999, 0.111, 6.658], [4.268, 5.822, 3.527], [6.098, 7.733, 2.694], [5.059, 7.393, 5.612], [10.412, 2.414, 1.416], [1.128, 1.326, 7.623], [10.109, 5.094, 1.217], [5.557, 4.559, 7.144]], "Sn": [[7.889, 8.552, 3.177], [8.372, 1.408, 8.147], [3.274, 3.948, 3.09], [1.388, 1.085, 1.52], [0.961, 2.401, 5.839], [2.127, 5.098, 7.924], [7.376, 9.383, 10.256], [4.237, 7.9, 3.474], [8.527, 5.949, 4.72], [6.52, 0.876, 2.16], [9.211, 3.675, 2.414], [1.195, 5.538, 4.708], [4.187, 9.416, 0.25], [0.671, 8.757, 4.055], [5.027, 5.355, 5.361], [4.963, 2.691, 7.578], [4.21, 2.254, 0.177], [8.229, 6.508, 8.596], [8.721, 0.79, 4.774]]}}, "structure_relaxed_by_dft": {"cubic_cell_side_angstrom": 10.619, "positions_angstrom": {"Al": [[4.941, 10.518, 7.755], [3.483, 6.633, 10.478], [2.159, 2.182, 8.755], [7.01, 3.441, 10.33], [9.888, 9.3, 7.243], [6.349, 2.917, 4.3], [10.325, 8.91, 0.955], [5.497, 5.526, 8.845], [1.231, 8.116, 9.22], [0.805, 6.291, 1.339], [2.979, 0.506, 3.922], [9.665, 4.392, 7.322], [1.74, 10.373, 6.951], [5.663, 0.275, 5.103], [6.674, 8.073, 6.547]], "In": [[3.144, 7.714, 6.644], [6.805, 6.196, 1.298], [10.31, 3.773, 10.288]], "O": [[0.063, 7.637, 10.422], [10.321, 1.815, 4.401], [5.216, 3.553, 9.512], [3.658, 0.47, 1.08], [7.05, 10.317, 3.827], [8.413, 6.624, 2.757], [3.625, 7.968, 1.53], [0.6, 9.355, 5.965], [7.144, 4.982, 9.39], [1.679, 10.237, 3.076], [9.778, 4.475, 4.13], [2.62, 1.955, 2.867], [10.441, 6.953, 4.875], [1.065, 3.641, 8.846], [4.646, 3.508, 4.686], [4.642, 1.125, 6.35], [0.391, 7.852, 2.246], [6.074, 9.836, 1.131], [0.639, 10.28, 0.474], [1.729, 5.427, 2.761], [1.935, 3.656, 4.604], [8.562, 8.188, 7.543], [1.442, 6.998, 7.831], [9.466, 9.649, 3.9], [2.001, 5.815, 0.141], [2.933, 5.676, 6.032], [3.747, 5.956, 8.695], [7.519, 4.195, 1.311], [8.484, 5.483, 6.661], [4.312, 9.906, 4.152], [8.532, 2.693, 9.708], [6.258, 1.889, 0.484], [6.074, 9.723, 6.503], [7.634, 7.728, 5.079], [8.618, 9.368, 1.369], [6.318, 6.955, 7.896], [7.031, 1.71, 5.479], [2.142, 2.24, 10.576], [8.673, 10.421, 9.277], [2.187, 0.818, 5.465], [3.026, 3.272, 7.539], [0.599, 4.506, 6.476], [5.318, 1.539, 3.552], [7.75, 7.451, 10.349], [5.484, 9.553, 9.272], [2.929, 8.269, 9.778], [6.384, 1.373, 8.219], [9.42, 2.7, 7.033], [0.667, 9.509, 8.325], [2.441, 7.796, 4.52], [3.331, 9.631, 7.321], [6.881, 4.674, 4.473], [7.855, 2.204, 3.098], [3.844, 1.246, 8.896], [4.343, 3.728, 1.487], [5.209, 6.301, 10.589], [9.8, 5.3, 8.832], [8.989, 0.105, 6.645], [4.277, 5.811, 3.519], [6.09, 7.732, 2.686], [5.062, 7.392, 5.605], [10.392, 2.396, 1.419], [1.124, 1.317, 7.617], [10.1, 5.082, 1.231], [5.556, 4.56, 7.142]], "Sn": [[7.882, 8.54, 3.173], [8.358, 1.404, 8.127], [3.275, 3.941, 3.095], [1.384, 1.084, 1.524], [0.946, 2.398, 5.836], [2.112, 5.091, 7.926], [7.363, 9.381, 10.241], [4.231, 7.889, 3.468], [8.528, 5.948, 4.717], [6.516, 0.878, 2.158], [9.204, 3.668, 2.424], [1.198, 5.529, 4.703], [4.177, 9.412, 0.24], [0.677, 8.745, 4.049], [5.032, 5.355, 5.359], [4.96, 2.69, 7.556], [4.209, 2.25, 0.174], [8.227, 6.505, 8.596], [8.712, 0.782, 4.758]]}}, "run_times": ["melt and quench on the learned potential PET-MAD-S 1.6 (with VASP's single points, to correct its pressure), 6 runs (97 to 102 atoms): 3,326 to 4,670 s each on 16 vCPUs (AMD EPYC, Intel Xeon).", "r²SCAN+rVV10 relaxation in VASP, 6 runs (97 to 102 atoms): 335 to 1,698 s each on 16 vCPUs (AMD EPYC, Intel Xeon).", "r²SCAN response to a field in VASP, 4 runs (97 to 102 atoms): 1,669 to 3,723 s each on 16 vCPUs (AMD EPYC).", "r²SCAN+rVV10 force constants in VASP, 4 runs (97 to 102 atoms): 566 to 766 s each on 16 vCPUs (AMD EPYC).", "r²SCAN+rVV10 elastic constants in VASP, 6 runs (97 to 102 atoms): 973 to 1,955 s each on 16 vCPUs (AMD EPYC).", "HSE06 levels in VASP, 4 runs (97 to 102 atoms): 214 to 518 s each on 16 vCPUs (AMD EPYC).", "r²SCAN optical spectrum in VASP, 4 runs (97 to 102 atoms): 1,202 to 2,481 s each on 16 vCPUs (AMD EPYC)."]}